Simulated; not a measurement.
{"formula": "Ba4B2ON4", "space_group": "Cmce", "property": "infrared spectrum", "method": {"name": "r²SCAN, from the harmonic vibrations at Γ and the Born charges", "program": "dft", "known_error": "In our tests of r²SCAN on 200 measured infrared and Raman lines of 41 crystals, half of the frequencies were within 1.6% and nine in ten within 7%, soft ones worst, but no intensity was compared with a measurement."}, "notes": ["By symmetry, the optical modes are 7Ag + 8B1g + 8B2g + 7B3g, seen in Raman spectra alone; 10B1u + 10B2u + 6B3u, seen in infrared spectra alone; and 7Au, seen in neither.", "The lines are at their harmonic, transverse frequencies. Stability away from Γ wasn't calculated. Intensities are areas, averaged over directions and for a mole of the formula as it's written. A relative one has the largest as 100, and is null where symmetry forbids the line. Brackets give the direction of the field that is absorbed. Only the main shares of the kinetic energy are given. A line with no motion named may still stretch bonds.", "The remaining notes are on the crystal's structure and ground state.", "The gap in r²SCAN is typically 20 to 30% too narrow, by our tests."], "caution": "Some of these results are doubtful; see the notes after them.", "values": {"infrared_active_lines": 26, "strongest_line_cm-1": 1705, "its_intensity_km_per_mol": 2080, "total_intensity_km_per_mol": 8739, "highest_polar_longitudinal_frequency_cm-1": 1746, "lines": [{"frequency_cm-1": 35, "symmetry": "B1g", "relative_intensity": null, "raman_active": true, "kinetic_energy": "Ba 94%"}, {"frequency_cm-1": 61, "symmetry": "B2g", "relative_intensity": null, "raman_active": true, "kinetic_energy": "Ba 97%"}, {"frequency_cm-1": 62, "symmetry": "B1u (∥ c)", "relative_intensity": 0, "raman_active": false, "kinetic_energy": "Ba 96%"}, {"frequency_cm-1": 69, "symmetry": "B1g", "relative_intensity": null, "raman_active": true, "kinetic_energy": "Ba 77%, N 18%"}, {"frequency_cm-1": 71, "symmetry": "B2u (∥ b)", "relative_intensity": 1, "raman_active": false, "kinetic_energy": "Ba 97%"}, {"frequency_cm-1": 75, "symmetry": "B1u (∥ c)", "relative_intensity": 0, "raman_active": false, "kinetic_energy": "Ba 98%"}, {"frequency_cm-1": 76, "symmetry": "Ag", "relative_intensity": null, "raman_active": true, "kinetic_energy": "Ba 99%"}, {"frequency_cm-1": 76, "symmetry": "B2g", "relative_intensity": null, "raman_active": true, "kinetic_energy": "Ba 96%"}, {"frequency_cm-1": 77, "symmetry": "B3g", "relative_intensity": null, "raman_active": true, "kinetic_energy": "Ba 98%"}, {"frequency_cm-1": 84, "symmetry": "Ag", "relative_intensity": null, "raman_active": true, "kinetic_energy": "Ba 100%"}, {"frequency_cm-1": 84, "symmetry": "B2u (∥ b)", "relative_intensity": 0, "raman_active": false, "kinetic_energy": "Ba 94%"}, {"frequency_cm-1": 85, "symmetry": "Au", "relative_intensity": null, "raman_active": false, "kinetic_energy": "Ba 99%"}, {"frequency_cm-1": 97, "symmetry": "Au", "relative_intensity": null, "raman_active": false, "kinetic_energy": "Ba 98%"}, {"frequency_cm-1": 101, "symmetry": "B1g", "relative_intensity": null, "raman_active": true, "kinetic_energy": "Ba 81%, N 18%"}, {"frequency_cm-1": 102, "symmetry": "B1u (∥ c)", "relative_intensity": 5, "raman_active": false, "kinetic_energy": "N 58%, Ba 32%"}, {"frequency_cm-1": 104, "symmetry": "B2g", "relative_intensity": null, "raman_active": true, "kinetic_energy": "Ba 87%"}, {"frequency_cm-1": 105, "symmetry": "B1g", "relative_intensity": null, "raman_active": true, "kinetic_energy": "N 51%, Ba 41%"}, {"frequency_cm-1": 111, "symmetry": "Ag", "relative_intensity": null, "raman_active": true, "kinetic_energy": "Ba 98%"}, {"frequency_cm-1": 121, "symmetry": "B2u (∥ b)", "relative_intensity": 6, "raman_active": false, "kinetic_energy": "Ba 74%, N 20%"}, {"frequency_cm-1": 123, "symmetry": "B3u (∥ a)", "relative_intensity": 13, "raman_active": false, "kinetic_energy": "Ba 85%"}, {"frequency_cm-1": 132, "symmetry": "B3g", "relative_intensity": null, "raman_active": true, "kinetic_energy": "Ba 90%"}, {"frequency_cm-1": 135, "symmetry": "B2g", "relative_intensity": null, "raman_active": true, "kinetic_energy": "N 71%, B 17%", "motion": "shifts BN₂ groups"}, {"frequency_cm-1": 138, "symmetry": "B1u (∥ c)", "relative_intensity": 2, "raman_active": false, "kinetic_energy": "Ba 72%, N 25%"}, {"frequency_cm-1": 149, "symmetry": "B2u (∥ b)", "relative_intensity": 21, "raman_active": false, "kinetic_energy": "N 51%, Ba 37%"}, {"frequency_cm-1": 161, "symmetry": "Au", "relative_intensity": null, "raman_active": false, "kinetic_energy": "O 56%, N 42%"}, {"frequency_cm-1": 162, "symmetry": "B3g", "relative_intensity": null, "raman_active": true, "kinetic_energy": "Ba 89%"}, {"frequency_cm-1": 168, "symmetry": "B1u (∥ c)", "relative_intensity": 46, "raman_active": false, "kinetic_energy": "N 68%", "motion": "shifts BN₂ groups"}, {"frequency_cm-1": 179, "symmetry": "B3u (∥ a)", "relative_intensity": 0, "raman_active": false, "kinetic_energy": "N 99%", "motion": "turns BN₂ groups"}, {"frequency_cm-1": 179, "symmetry": "B1g", "relative_intensity": null, "raman_active": true, "kinetic_energy": "N 81%, B 17%", "motion": "shifts BN₂ groups"}, {"frequency_cm-1": 183, "symmetry": "B2u (∥ b)", "relative_intensity": 30, "raman_active": false, "kinetic_energy": "N 73%"}, {"frequency_cm-1": 185, "symmetry": "B2g", "relative_intensity": null, "raman_active": true, "kinetic_energy": "N 77%, B 22%", "motion": "shifts BN₂ groups"}, {"frequency_cm-1": 189, "symmetry": "B1g", "relative_intensity": null, "raman_active": true, "kinetic_energy": "N 75%, B 19%", "motion": "shifts BN₂ groups"}, {"frequency_cm-1": 190, "symmetry": "B3u (∥ a)", "relative_intensity": 53, "raman_active": false, "kinetic_energy": "N 65%, Ba 23%", "motion": "shifts BN₂ groups"}, {"frequency_cm-1": 193, "symmetry": "B3g", "relative_intensity": null, "raman_active": true, "kinetic_energy": "N 75%", "motion": "shifts BN₂ groups"}, {"frequency_cm-1": 193, "symmetry": "B1u (∥ c)", "relative_intensity": 0, "raman_active": false, "kinetic_energy": "N 71%, B 18%", "motion": "shifts BN₂ groups"}, {"frequency_cm-1": 194, "symmetry": "Ag", "relative_intensity": null, "raman_active": true, "kinetic_energy": "N 100%", "motion": "turns BN₂ groups"}, {"frequency_cm-1": 194, "symmetry": "B2u (∥ b)", "relative_intensity": 0, "raman_active": false, "kinetic_energy": "N 71%"}, {"frequency_cm-1": 197, "symmetry": "B2g", "relative_intensity": null, "raman_active": true, "kinetic_energy": "N 85%", "motion": "turns BN₂ groups"}, {"frequency_cm-1": 211, "symmetry": "Au", "relative_intensity": null, "raman_active": false, "kinetic_energy": "N 85%", "motion": "shifts BN₂ groups"}, {"frequency_cm-1": 246, "symmetry": "B3u (∥ a)", "relative_intensity": 5, "raman_active": false, "kinetic_energy": "O 87%"}, {"frequency_cm-1": 260, "symmetry": "B1u (∥ c)", "relative_intensity": 16, "raman_active": false, "kinetic_energy": "O 92%"}, {"frequency_cm-1": 263, "symmetry": "B2u (∥ b)", "relative_intensity": 14, "raman_active": false, "kinetic_energy": "O 89%"}, {"frequency_cm-1": 273, "symmetry": "B3g", "relative_intensity": null, "raman_active": true, "kinetic_energy": "N 91%", "motion": "turns BN₂ groups"}, {"frequency_cm-1": 293, "symmetry": "Ag", "relative_intensity": null, "raman_active": true, "kinetic_energy": "N 81%, B 17%", "motion": "shifts BN₂ groups"}, {"frequency_cm-1": 314, "symmetry": "Au", "relative_intensity": null, "raman_active": false, "kinetic_energy": "N 58%, O 41%"}, {"frequency_cm-1": 369, "symmetry": "B1u (∥ c)", "relative_intensity": 0, "raman_active": false, "kinetic_energy": "O 88%"}, {"frequency_cm-1": 370, "symmetry": "B2u (∥ b)", "relative_intensity": 1, "raman_active": false, "kinetic_energy": "O 87%"}, {"frequency_cm-1": 593, "symmetry": "B1u (∥ c)", "relative_intensity": 2, "raman_active": false, "kinetic_energy": "B 76%, N 24%", "motion": "turns BN₂ groups"}, {"frequency_cm-1": 593, "symmetry": "B2u (∥ b)", "relative_intensity": 2, "raman_active": false, "kinetic_energy": "B 76%, N 24%", "motion": "turns BN₂ groups"}, {"frequency_cm-1": 593, "symmetry": "B1g", "relative_intensity": null, "raman_active": true, "kinetic_energy": "B 77%, N 23%", "motion": "turns BN₂ groups"}, {"frequency_cm-1": 593, "symmetry": "B2g", "relative_intensity": null, "raman_active": true, "kinetic_energy": "B 77%, N 23%", "motion": "turns BN₂ groups"}, {"frequency_cm-1": 633, "symmetry": "Au", "relative_intensity": null, "raman_active": false, "kinetic_energy": "B 85%", "motion": "bends BN₂ groups"}, {"frequency_cm-1": 633, "symmetry": "B3u (∥ a)", "relative_intensity": 2, "raman_active": false, "kinetic_energy": "B 85%", "motion": "bends BN₂ groups"}, {"frequency_cm-1": 635, "symmetry": "Ag", "relative_intensity": null, "raman_active": true, "kinetic_energy": "B 82%, N 17%", "motion": "bends BN₂ groups"}, {"frequency_cm-1": 636, "symmetry": "B3g", "relative_intensity": null, "raman_active": true, "kinetic_energy": "B 84%, N 15%", "motion": "bends BN₂ groups"}, {"frequency_cm-1": 1051, "symmetry": "Ag", "relative_intensity": null, "raman_active": true, "kinetic_energy": "N 100%", "motion": "stretches B–N symmetrically"}, {"frequency_cm-1": 1053, "symmetry": "B3u (∥ a)", "relative_intensity": 0, "raman_active": false, "kinetic_energy": "N 100%", "motion": "stretches B–N symmetrically"}, {"frequency_cm-1": 1054, "symmetry": "Au", "relative_intensity": null, "raman_active": false, "kinetic_energy": "N 100%", "motion": "stretches B–N symmetrically"}, {"frequency_cm-1": 1058, "symmetry": "B3g", "relative_intensity": null, "raman_active": true, "kinetic_energy": "N 100%", "motion": "stretches B–N symmetrically"}, {"frequency_cm-1": 1701, "symmetry": "B1g", "relative_intensity": null, "raman_active": true, "kinetic_energy": "B 72%, N 28%", "motion": "stretches B–N antisymmetrically"}, {"frequency_cm-1": 1705, "symmetry": "B1u (∥ c)", "relative_intensity": 100, "raman_active": false, "kinetic_energy": "B 72%, N 28%", "motion": "stretches B–N antisymmetrically"}, {"frequency_cm-1": 1708, "symmetry": "B2g", "relative_intensity": null, "raman_active": true, "kinetic_energy": "B 72%, N 28%", "motion": "stretches B–N antisymmetrically"}, {"frequency_cm-1": 1713, "symmetry": "B2u (∥ b)", "relative_intensity": 97, "raman_active": false, "kinetic_energy": "B 72%, N 28%", "motion": "stretches B–N antisymmetrically"}]}, "structure": {"cell": {"a": 15.813, "b": 7.295, "c": 7.323}, "sites": [["Ba", "8d", 0.1741, 0, 0], ["Ba", "8f", 0, 0.1936, 0.3065], ["B", "8d", 0.3623, 0, 0], ["O", "4a", 0, 0, 0], ["N", "16g", 0.1342, 0.13, 0.6289]], "relaxed_in": "r²SCAN", "starting_structure": "a measured one from the Crystallography Open Database"}, "ground_state": {"method": "r²SCAN", "program": "dft", "energy_above_hull_meV_per_atom": 0, "magnetic_order": "none"}, "notes_on_the_results": {"notes": ["The second strongest line, at 1713 cm⁻¹, is 97% as strong as the strongest, so a small error could make them change places.", "The Born charges, as means over directions and each element's atoms, are 2.63 for Ba, 0.80 for B, −2.76 for O and −2.34 for N."]}, "run_times": {"this_property": ["r²SCAN DFPT Γ-point phonons, permittivity and Born charges with their ground state (22 atoms, 36 k-points, 36-point k-mesh for the density and further k-points of its own for the field's response): 55 s on 16 vCPUs (AMD EPYC)."]}}